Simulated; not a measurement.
{"formula": "TiCu4Sn", "space_group": "F-43m", "property": "magnetocrystalline anisotropy and orbital moments", "method": {"name": "r²SCAN with spin–orbit coupling, by second variation with a local stand-in for r²SCAN's exchange–correlation kernel in the spins' response", "program": "dft", "known_error": "We haven't tested its orbital moments against measurements."}, "notes": ["These values belong to the calculated collinear order, which may well not be the real one, and another order would have others.", "Orbital moments are means over a site's atoms, within atomic spheres, in second variation, and positive where parallel to the atom's spin.", "The finest k-mesh has 432 points, with 58 empty bands and a smearing of 0.1 eV.", "The remaining notes are on the crystal's structure and ground state.", "r²SCAN can give a metal moments that are too large, or that the real one lacks, and can choose the wrong order."], "values": {"anisotropy_constant_MJ_per_m3": null, "spin_magnetisation_T": 0.26, "orbital_moments_μB": {"spins along a": {"Ti": -0.019}}}, "structure": {"cell": {"a": 6.956}, "sites": [["Ti", "4a", 0, 0, 0], ["Cu", "16e", 0.6254, 0.6254, 0.6254], ["Sn", "4c", 0.25, 0.25, 0.25]], "relaxed_in": "r²SCAN", "starting_structure": "a calculated one from the Alexandria database"}, "ground_state": {"method": "r²SCAN", "program": "dft", "energy_above_hull_meV_per_atom": 89, "magnetic_order": "ferromagnetic"}, "notes_on_the_results": {"notes": ["Spin–orbit coupling is added to the collinear state by second variation. In r²SCAN the spin moments within atomic spheres are Ti 1.34, Cu 0.04 μB.", "The crystal and its order are cubic, so to second order in the coupling no direction is favoured. The fourth-order constant that is left isn't calculated. In a metal it is usually some hundredths of a MJ/m³, but can be much more where an atom has a large orbital moment."]}, "run_times": {"this_property": ["r²SCAN single point with force-theorem magnetic anisotropy (6 atoms, 432 k-points, spin-polarised): 37 s on 4 vCPUs (Intel Xeon)."]}}